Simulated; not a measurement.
{"material": "amorphous In₆₀Zn₂₁Hf₁₉ oxide", "family": "amorphous oxide semiconductors", "design": {"base": "In", "second": "Zn", "second_percent": 21, "third": "Hf", "third_percent": 19, "fourth": null, "fourth_percent": 0}, "nominal_atomic_percent": {"Hf": 7.63, "In": 24.1, "O": 59.84, "Zn": 8.43}, "method": "One cell of this glass, which learned potentials quenched from the melt and DFT then relaxed. One cell's values scatter about the glass's. Springs kept the hot anions from pairing. So fast a quench leaves more disorder than a real glass has, and the composition may really crystallise or unmix. VASP then calculated the cells in r²SCAN+rVV10 at one k-point, without spin. A cell counts as relaxed if no force is over 0.15 eV/Å. A learned potential proposes how the ions follow a strain or a field, and directions in which it slides are pinned. That can leave one cell's modulus a fifth too high. The moduli are Voigt's averages, an upper bound. Neighbours are counted within 1.32 times the cation's usual distance to its three nearest anions, and their means are over the cations. The mean bond length averages each kind of bond's median. The formation energy is from the elements' crystals and molecules, whose runs had their own cutoff and k-meshes, with no correction. The electrons' responses are plain r²SCAN's. The spectrum is of independent electrons on a finer mesh, with the empty bands raised by HSE06's shift. Tauc's line is fitted where α is 30,000 to 200,000 per cm, and no gap is given where it ends well below the cells' lowest transitions. The index is at 633 nm, from ε∞ in a finite field, with that spectrum's dispersion.", "check_against_measurements": {"summary": "Against measurements on dense films and bulk glasses of oxides and oxynitrides, this method's mean error, and its root-mean-square error in a change, were: density 1% low and 5% (45 cases); Young's modulus 18% low and 21% (29 cases); index 1% high and 3% (34 cases); dielectric constant κ 3% low and 37% (76 cases); Tauc gap 13% low and 23% (31 cases, and 1 with no value). Over amorphous materials of all sorts, they were 1% high and 2% for 50 bond lengths, and 1% high and 13% for 53 coordination numbers. No formation energy or thermal conductivity was compared.", "properties": {"density": {"bar": "met", "least_change_taken_as_resolved": "12%"}, "Young's modulus": {"bar": "missed, with an error in a change of 21% (23% among films), against a bar of 11% and 64% for predicting no change", "least_change_taken_as_resolved": "26%"}, "refractive index": {"bar": "missed, with an error in a change of 4.1% among films, against a bar of 3.5% and 19% for predicting no change", "least_change_taken_as_resolved": "7%"}, "dielectric constant κ": {"bar": "missed, with an error in a change of 37% (45% among films), against a bar of 15% and 90% for predicting no change", "least_change_taken_as_resolved": "57%"}, "mean bond length": {"bar": "missed, with an error in a change of 2.7% among films, against a bar of 2% and 22% for predicting no change", "least_change_taken_as_resolved": "4%"}, "mean coordination number": {"bar": "missed, with an error in a change of 13% (15% among films), against a bar of 10% and 69% for predicting no change", "least_change_taken_as_resolved": "17%"}}}, "atoms_in_the_cell": {"Hf": 8, "In": 24, "O": 60, "Zn": 8}, "density_g_per_cm3": 7.177, "youngs_modulus_gpa": 102.586, "mean_coordination": 5.375, "mean_bond_length_angstrom": 2.12, "formation_energy_ev_per_atom": -2.181, "bulk_modulus_gpa": 115.683, "shear_modulus_gpa": 37.933, "failures": [], "structure_from_the_learned_potential": {"cubic_cell_side_angstrom": 10.944, "positions_angstrom": {"Hf": [[2.565, 2.084, 1.848], [9.147, 9.488, 3.201], [1.14, 0.809, 4.535], [9.426, 8.427, 8.034], [2.219, 9.155, 2.732], [0.659, 0.148, 8.771], [6.496, 4.882, 4.888], [1.369, 5.851, 6.464]], "In": [[8.274, 8.109, 0.089], [8.81, 1.804, 3.789], [1.875, 3.759, 8.82], [10.681, 0.142, 0.962], [4.86, 2.298, 9.988], [3.402, 3.217, 5.254], [6.484, 2.793, 7.259], [2.654, 5.78, 0.207], [9.792, 3.408, 6.456], [9.857, 5.497, 9.409], [8.276, 1.859, 9.645], [6.683, 6.854, 7.424], [6.732, 10.657, 1.28], [3.883, 7.973, 8.441], [5.409, 1.146, 4.151], [1.005, 4.728, 3.454], [8.371, 5.564, 2.232], [3.832, 0.104, 7.161], [9.487, 6.793, 5.461], [5.136, 8.081, 1.971], [5.992, 5.171, 10.364], [6.435, 9.025, 5.287], [4.555, 4.499, 2.355], [10.531, 3.624, 0.744]], "O": [[8.409, 1.878, 7.514], [8.891, 7.636, 2.002], [4.156, 2.424, 3.116], [2.474, 4.27, 1.82], [1.903, 6.164, 4.573], [6.587, 0.773, 10.404], [0.093, 7.481, 6.895], [3.522, 1.344, 0.291], [1.546, 9.76, 4.649], [4.814, 1.718, 7.978], [8.109, 5.944, 4.272], [5.094, 10.619, 5.462], [8.216, 8.31, 6.346], [5.864, 6.902, 5.368], [0.726, 1.991, 1.028], [6.76, 4.82, 6.857], [5.66, 8.766, 7.381], [1.727, 7.383, 1.475], [6.619, 4.51, 2.825], [10.699, 4.991, 5.277], [8.9, 3.072, 2.016], [8.734, 6.422, 7.93], [6.878, 1.256, 2.698], [4.377, 4.954, 4.405], [6.753, 9.162, 3.111], [10.234, 10.209, 7.512], [0.206, 9.34, 2.018], [9.982, 0.692, 9.976], [5.451, 6.645, 9.07], [6.257, 8.848, 0.334], [2.39, 7.22, 9.643], [3.777, 8.124, 3.574], [8.747, 10.148, 1.232], [8.246, 10.667, 4.779], [3.588, 4.189, 9.907], [2.049, 10.044, 7.627], [10.201, 7.674, 9.906], [1.285, 10.16, 10.467], [10.506, 5.312, 2.096], [6.623, 3.365, 9.292], [2.765, 1.267, 5.672], [4.249, 9.998, 9.163], [2.592, 4.307, 6.84], [0.79, 4.873, 10.401], [0.072, 4.573, 7.787], [1.56, 2.777, 3.854], [7.966, 9.105, 9.185], [10.507, 1.603, 5.616], [9.307, 3.601, 10.056], [5.54, 2.835, 5.394], [2.867, 7.327, 6.683], [1.525, 1.814, 8.532], [4.683, 6.197, 1.071], [2.13, 0.348, 2.742], [8.155, 3.255, 5.101], [5.516, 3.501, 0.703], [7.902, 5.931, 0.109], [10.259, 0.449, 3.187], [10.265, 8.117, 4.108], [3.708, 9.563, 1.427]], "Zn": [[3.864, 6.835, 4.987], [6.16, 9.745, 9.269], [7.04, 2.927, 1.626], [3.265, 10.422, 10.741], [1.046, 8.197, 10.638], [9.1, 0.348, 6.392], [10.858, 7.322, 2.265], [1.472, 8.801, 6.273]]}}, "structure_relaxed_by_dft": {"cubic_cell_side_angstrom": 10.945, "positions_angstrom": {"Hf": [[2.558, 2.089, 1.849], [9.173, 9.488, 3.209], [1.134, 0.821, 4.548], [9.42, 8.447, 8.01], [2.222, 9.171, 2.746], [0.662, 0.178, 8.783], [6.522, 4.856, 4.878], [1.371, 5.858, 6.461]], "In": [[8.264, 8.114, 0.07], [8.756, 1.759, 3.74], [1.895, 3.786, 8.821], [10.673, 0.162, 0.975], [4.853, 2.28, 9.996], [3.41, 3.229, 5.273], [6.467, 2.786, 7.272], [2.643, 5.795, 0.23], [9.781, 3.408, 6.444], [9.893, 5.52, 9.371], [8.267, 1.887, 9.656], [6.691, 6.827, 7.429], [6.719, 10.661, 1.285], [3.89, 7.965, 8.441], [5.344, 1.124, 4.166], [0.981, 4.72, 3.448], [8.337, 5.622, 2.209], [3.822, 0.1, 7.171], [9.483, 6.784, 5.475], [5.144, 8.079, 1.987], [5.941, 5.159, 10.37], [6.426, 8.997, 5.284], [4.556, 4.49, 2.361], [10.508, 3.618, 0.71]], "O": [[8.398, 1.889, 7.51], [8.907, 7.661, 1.978], [4.133, 2.436, 3.134], [2.465, 4.276, 1.831], [1.902, 6.153, 4.565], [6.584, 0.762, 10.395], [0.1, 7.491, 6.911], [3.517, 1.336, 0.298], [1.553, 9.769, 4.653], [4.801, 1.714, 7.986], [8.11, 5.958, 4.258], [5.126, 10.607, 5.504], [8.228, 8.347, 6.333], [5.881, 6.869, 5.375], [0.724, 2.004, 1.036], [6.856, 4.791, 6.845], [5.659, 8.739, 7.382], [1.728, 7.391, 1.487], [6.648, 4.489, 2.812], [10.703, 4.988, 5.278], [8.898, 2.876, 1.895], [8.752, 6.431, 7.891], [6.81, 1.243, 2.707], [4.405, 4.946, 4.407], [6.776, 9.126, 3.131], [10.228, 10.229, 7.541], [0.21, 9.35, 2.031], [9.983, 0.738, 9.984], [5.424, 6.603, 9.04], [6.256, 8.852, 0.343], [2.399, 7.235, 9.661], [3.79, 8.142, 3.597], [8.742, 10.182, 1.261], [8.264, 10.68, 4.76], [3.607, 4.219, 9.919], [2.022, 10.068, 7.628], [10.19, 7.675, 9.894], [1.268, 10.176, 10.475], [10.454, 5.28, 2.095], [6.607, 3.362, 9.301], [2.814, 1.26, 5.649], [4.241, 9.996, 9.159], [2.629, 4.338, 6.856], [0.798, 4.884, 10.409], [0.101, 4.592, 7.766], [1.542, 2.769, 3.854], [7.953, 9.105, 9.174], [10.575, 1.594, 5.715], [9.307, 3.641, 10.005], [5.561, 2.827, 5.389], [2.862, 7.33, 6.688], [1.585, 1.826, 8.577], [4.68, 6.201, 1.088], [2.128, 0.352, 2.741], [8.195, 3.255, 5.037], [5.489, 3.484, 0.714], [7.842, 5.951, 0.116], [10.294, 0.45, 3.231], [10.272, 8.092, 4.103], [3.733, 9.583, 1.451]], "Zn": [[3.869, 6.822, 4.991], [6.157, 9.767, 9.27], [7.029, 2.91, 1.606], [3.256, 10.406, 10.745], [1.032, 8.213, 10.631], [9.106, 0.36, 6.387], [10.861, 7.316, 2.246], [1.474, 8.806, 6.276]]}}, "run_times": ["melt and quench on the learned potential PET-MAD-S 1.6 (with VASP's single points, to correct its pressure), 6 runs (99 to 100 atoms): 2,861 to 6,560 s each on 16 vCPUs (AMD EPYC, Intel Xeon).", "r²SCAN+rVV10 relaxation in VASP, 6 runs (99 to 100 atoms): 2,396 to 9,040 s each on 16 vCPUs (AMD EPYC).", "r²SCAN response to a field in VASP, 4 runs (99 to 100 atoms): 1,238 to 2,699 s each on 16 vCPUs (AMD EPYC, Intel Xeon).", "r²SCAN+rVV10 force constants in VASP, 4 runs (99 to 100 atoms): 1,479 to 3,297 s each on 16 vCPUs (AMD EPYC).", "r²SCAN+rVV10 elastic constants in VASP, 6 runs (99 to 100 atoms): 2,551 to 5,862 s each on 16 vCPUs (AMD EPYC, Intel Xeon).", "HSE06 levels in VASP, 4 runs (99 to 100 atoms): 275 to 428 s each on 16 vCPUs (AMD EPYC).", "r²SCAN optical spectrum in VASP, 4 runs (99 to 100 atoms): 1,512 to 2,876 s each on 16 vCPUs (AMD EPYC, Intel Xeon)."]}